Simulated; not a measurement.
{"formula": "ScIrCl6", "space_group": "C2", "property": "effective masses", "method": {"name": "r²SCAN+rVV10 without spin–orbit coupling or phonons, as the bare bands' conductivity masses, averaged over each edge's carriers at 300 K", "program": "The DFT code and BoltzTraP2 26.3.1"}, "notes": ["The layers lie in the ab plane.", "A carrier's mass is the harmonic mean over directions.", "The distance to the next band is the least at one k-point, among the states within 0.1 eV of the edge.", "Spin–orbit coupling on its heavy atoms can change the masses markedly.", "Coordinates of k are in the reciprocal axes of the conventional cell.", "The remaining notes are on the crystal's structure and ground state.", "In our tests on compounds of Rh, Ir, Pd, Pt or Au with oxygen or a halogen, the gap in r²SCAN+rVV10 was typically 30 to 50% narrower than HSE06's, which may itself be too wide.", "With spin–orbit coupling a gap in r²SCAN+rVV10 is usually too narrow, so it needn't be nearer the real one than the gap without."], "caution": "Some of these results are doubtful; see the notes after them.", "values": {"electron_mass_mₑ": 4.3, "electron_masses_by_direction_mₑ": {"along [101]": 2.2, "along b": 5.7, "at 2° from [10−1]": 15}, "electron_mass_within_layers_mₑ": 5.5, "electron_density_of_states_mass_mₑ": 12, "effective_density_of_conduction_states_at_300_K_per_cm3": 9.9e+20, "conduction_bottom_at": "near k = (0.22, 0.73, 0.31)", "distance_to_the_next_conduction_band_eV": 0.05, "hole_mass_mₑ": 3.0, "hole_masses_by_direction_mₑ": {"at 15° from c": 2.2, "at 15° from the normal to the bc plane": 3.1, "along b": 4.5}, "hole_mass_within_layers_mₑ": 3.4, "hole_density_of_states_mass_mₑ": 4.4, "effective_density_of_valence_states_at_300_K_per_cm3": 2.3e+20, "valence_top_at": "zone-boundary point k = (0, 1, 0)", "distance_to_the_next_valence_band_eV": 0.12}, "structure": {"cell": {"a": 6.063, "b": 10.476, "c": 6.187, "beta": 108.59}, "sites": [["Sc", "2a", 0, 0, 0], ["Ir", "2a", 0, 0.3328, 0], ["Cl", "4c", 0.2311, 0.1746, 0.2396], ["Cl", "4c", 0.2387, 0.3346, 0.7642], ["Cl", "4c", 0.237, 0.4896, 0.2375]], "relaxed_in": "r²SCAN+rVV10", "starting_structure": "a calculated one from the Open Quantum Materials Database"}, "ground_state": {"method": "r²SCAN+rVV10", "program": "dft", "energy_above_hull_meV_per_atom": 18, "magnetic_order": "none"}, "notes_on_the_results": {"notes": ["HSE06 puts the conduction bottom at zone-boundary point k = (0.5, 0.5, 0), so the electrons' masses may differ from these."], "on_the_method": {"known_error": "We have no test on bands as narrow as its electrons' and holes', whose masses depend strongly on the functional, and whose real carriers often hop as small polarons."}}, "run_times": {"this_property": ["r²SCAN+rVV10 single point with band energies, 5 runs (8 atoms, 60 k-points): from 5 s (bands at 86 k-points) to 16 s (bands at 320 k-points) on 16 vCPUs, summing to 57 s.", "r²SCAN+rVV10 single point with band energies (8 atoms, 60 k-points, bands at 1 k-point): 10 s on 4 vCPUs (Intel Xeon).", "BoltzTraP2, band interpolation and Boltzmann transport (8 atoms, 5 bands, 604 irreducible k-points): 7 s on 4 vCPUs (AMD EPYC).", "Together these used 16 vCPU-minutes."]}}